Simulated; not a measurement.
{"formula": "La2CuZn2", "space_group": "C2/m", "property": "electric field gradients and quadrupole couplings", "method": {"name": "r²SCAN", "program": "dft", "known_error": "In our tests on 74 crystals, 83 quadrupole couplings of various elements lay typically 10% from the measured ones, and within 25% four times in five, though small ones can be far off."}, "notes": ["The gradients are for atoms at rest. Vzz is the tensor's principal value of largest size. A coupling is the size of eQVzz/h, for the isotope's tabulated quadrupole moment Q (Stone, IAEA, INDC(NDS)-0833, 2021). A site's number counts its element's sites in the structure's order."], "caution": "Some of these results are doubtful; see the notes after them.", "structure": {"cell": {"a": 10.121, "b": 4.656, "c": 11.032, "beta": 116.94}, "sites": [["La", "4i", 0.0172, 0, 0.3377], ["La", "4i", 0.2113, 0, 0.1127], ["Cu", "4i", 0.2735, 0, 0.6482], ["Zn", "4i", 0.3525, 0, 0.4413], ["Zn", "4i", 0.4876, 0, 0.8825]], "relaxed_in": "r²SCAN", "starting_structure": "a calculated one from the Alexandria database"}, "values": {"sites": {"La1": {"Vzz_1e21_V_per_m2": -5.35, "asymmetry": 0.38, "isotope": "139La", "quadrupole_coupling_size_MHz": 26.6, "highest_NQR_line_MHz": 5.62}, "La2": {"Vzz_1e21_V_per_m2": 6.2, "asymmetry": 0.11, "isotope": "139La", "quadrupole_coupling_size_MHz": 30.9, "highest_NQR_line_MHz": 6.61}, "Cu": {"Vzz_1e21_V_per_m2": 4.9, "asymmetry": 0.11, "Vzz_axis": "along a", "isotope": "63Cu", "quadrupole_coupling_size_MHz": 26.1, "highest_NQR_line_MHz": 13.1}, "Zn1": {"Vzz_1e21_V_per_m2": -2.46, "asymmetry": 0.59, "isotope": "67Zn", "quadrupole_coupling_size_MHz": 7.26, "highest_NQR_line_MHz": 2.06}, "Zn2": {"Vzz_1e21_V_per_m2": 4.8, "asymmetry": 0.84, "isotope": "67Zn", "quadrupole_coupling_size_MHz": 14.2, "highest_NQR_line_MHz": 3.84}}}, "ground_state": {"method": "r²SCAN", "program": "dft", "energy_above_hull_meV_per_atom": 18, "magnetic_order": "none"}, "notes_on_the_results": {"notes": ["By Löwdin's projections, Cu's d orbitals hold 9.73 electrons, and dxy + dx²−y² − (dxz + dyz)/2 − dz² is +0.01, with z along the axis of Vzz. These counts move charge from anions to cations, so they compare only between sites with like neighbours, and to about 0.03 electron. A positive imbalance makes Vzz more positive, but uneven p orbitals, which aren't counted, often outweigh it.", "At La1, La2, Zn1 and Zn2, a coarser mesh of k-points may change the gradient by up to a quarter, or by 0.04 × 10²¹ V/m² where it is small.", "Where the asymmetry is near 1, Vzz's sign and axis say little."]}, "run_times": {"this_property": ["r²SCAN single point with electric field gradients, 2 runs (10 atoms): 40 s (960 k-points) and 65 s (1,920 k-points) on 16 vCPUs (AMD EPYC).", "r²SCAN single point (10 atoms, 450 k-points): 23 s on 16 vCPUs (AMD EPYC).", "Together these used 34 vCPU-minutes."]}}